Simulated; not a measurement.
{"material": "amorphous SiO₂/largely crystalline HfO₂ with an oxide layer of 75% Ta and 25% Dy", "family": "dipole layers between amorphous silica and largely crystalline hafnia", "design": {"dopant": "Dy", "codopant": "Ta", "share": 75}, "added_cations_1e14_per_cm2": {"Dy": 1.81, "Ta": 5.44}, "method": "Learned potentials made this structure. NEP89 quenched the two films, and PET-MAD relaxed them, and then, with every mass set to 25 u, melted the middle of the stack at 5000 K, held it at 3200 K for 4.5 ps, cooled it to 1400 K in 9 ps and then to 100 K, and relaxed it. r²SCAN in our DFT code at 500 eV (PAW, Γ point, dipole correction) then relaxed it for up to 12 steps, towards 0.12 eV/Å. Atoms tagged 0 stayed where the potentials put them, and those tagged 2 moved as one body. The undoped stacks' and crystalline oxides' values were calculated beforehand in our DFT code, with the same PAW files. A threshold shift is the vacuum step of a blank, which is the same stack with a layer of HfO₂, less this stack's. The learned potential is poor for open 4f shells, so it melted Y in place of Dy, and only the DFT relaxation tells the two apart. There Dy is trivalent, with its 4f electrons held in the core, so their levels are left out of the gap.", "check_against_measurements": "This method missed its check: for six elements, differences between mean shifts were 0.32 V off, where 0.25 was allowed and predicting no change gives 0.44. That supports a large change's direction, and not its size. The other quantities are unchecked. Measured with Dy alone, in other stacks: about −0.25 V from a 1 nm cap, of which an unknown share reached the interface (Van Elshocht et al., Journal of Vacuum Science and Technology B 27, 209, 2009).", "limits": "There is no silicon channel, gate metal or fixed charge, and the layer was put at the interface by hand. The potentials have no explicit long-range electrostatics. PET-MAD's energies favour large dipoles more than r²SCAN's do, so it probably exaggerates differences between layers. The slab's free faces can set its gap. The melt's height is fixed by an assumed volume for each oxide, which the added thickness mostly repeats.", "note": "This is one small glass. Its step scatters from glass to glass by 0.6 to 1.2 V, depending on the layer, so only the mean of many is a prediction. A state's shares are as our DFT code divides it among the atoms, and another division would give other shares.", "caution": "Some of these results are doubtful; see the notes after them.", "zero_of_the_shifts": "The blank only adds HfO₂ to HfO₂, which should shift nothing, yet its vacuum step lies 0.26 ± 0.05 V from that of the stack with no layer, for an unknown cause. So the zero of these shifts is unsure by about that much, and those from the blank were mostly more negative than the measured ones. This layer's mean shift is negative from the blank and positive from the stack with no layer, so the calculation doesn't show which way it moves a threshold.", "threshold_shift_of_all_cells_V": {"mean": -0.129, "standard_error": 0.079, "cells": 127, "mean_from_the_stack_with_no_layer": 0.136}, "r2SCAN": {"vacuum_step_hafnia_less_silica_eV": 0.175, "slab_gap_eV": 3.732, "highest_filled_state_shares": {"O": 0.95, "Si": 0.0, "Hf": 0.01, "Ta": 0.02, "Dy": 0.02}, "lowest_empty_state_shares": {"O": 0.7, "Si": 0.27, "Hf": 0.0, "Ta": 0.01, "Dy": 0.02}, "threshold_shift_V": -1.82, "largest_force_left_eV_per_angstrom": 1.133, "dopants": {"Dy": {"effective_coordination_number": 4.52, "oxygen_bond_angstrom": 2.209, "share_of_its_oxygens_on_Si": 0.1, "share_of_its_oxygens_on_Hf": 0.1}, "Ta": {"effective_coordination_number": 4.36, "oxygen_bond_angstrom": 1.893, "share_of_its_oxygens_on_Si": 0.0, "share_of_its_oxygens_on_Hf": 0.45}}, "Si_O_Si_bridges": 48, "oxygens_on_one_Si": 0, "O_O_bonds": 0}, "structure_from_the_learned_potentials": {"cell_angstrom": [10.5, 10.5, 29.0], "elements": "O Si Si O O Si Si O O Si O O Si O O O O O Si O O O O O O O O O Si O O Si O O O Si Si O O O Si O O O Si O O Si O O Si Si Si O Si O O O O Si O O Si Si Si O Si Si O O O O O O Hf O Hf Hf O O O O Hf Hf O Hf O O O O O O Hf Hf O O Hf Hf O O Hf O O Hf Hf O O O O Hf Hf O O Hf O O Hf O O O O O Hf O O Hf O Hf O Hf O O O O Hf O O O Hf O O O O Hf Ta Ta O Dy O O O O Ta O O O O O Ta O O Ta O O Dy O O O O Ta", "tags": "01110100000101101000111101010101000000001111011110100011100101011101100111221122212122111222121122112212222111121121112212121211122222121122112111111111111111111111111111", "positions_angstrom": [[0.079, 10.281, 7.352], [7.525, 2.778, 11.261], [7.009, 5.556, 10.483], [1.224, 3.564, 9.487], [1.404, 2.57, 7.149], [6.526, 3.234, 8.737], [5.028, 10.358, 6.717], [2.867, 2.865, 5.038], [10.083, 4.404, 7.372], [9.795, 4.608, 5.761], [2.537, 8.238, 8.121], [7.664, 2.522, 9.663], [1.362, 2.436, 5.527], [8.916, 8.663, 11.477], [4.502, 0.41, 10.664], [9.0, 10.304, 5.193], [7.856, 6.866, 10.027], [5.268, 10.115, 8.296], [1.043, 3.939, 7.948], [8.203, 4.44, 5.41], [8.655, 9.152, 8.873], [5.688, 6.161, 11.206], [0.071, 10.336, 12.087], [0.629, 8.914, 9.882], [4.459, 1.349, 6.413], [8.687, 1.798, 11.938], [0.972, 0.906, 5.137], [4.434, 8.226, 9.995], [0.024, 10.211, 5.715], [8.972, 5.907, 15.437], [4.045, 9.175, 6.184], [4.692, 2.037, 10.726], [6.815, 3.069, 7.193], [0.403, 8.743, 5.194], [2.076, 5.134, 7.554], [9.358, 0.05, 8.405], [3.682, 5.298, 7.776], [0.218, 3.483, 5.0], [10.279, 6.094, 5.311], [7.656, 1.917, 5.074], [4.325, 6.694, 10.52], [0.695, 7.496, 12.086], [7.715, 4.412, 11.444], [3.295, 2.802, 11.115], [0.621, 7.326, 5.934], [3.928, 5.608, 9.364], [1.536, 2.737, 15.015], [5.169, 9.662, 9.845], [6.638, 9.346, 10.469], [2.228, 7.192, 5.723], [0.038, 8.815, 11.41], [4.264, 2.882, 5.884], [7.805, 0.562, 5.938], [8.265, 0.832, 7.484], [10.11, 1.217, 11.276], [5.129, 2.57, 9.25], [6.59, 4.815, 9.104], [6.435, 10.212, 5.934], [4.238, 3.925, 7.142], [1.603, 6.345, 11.357], [4.31, 6.599, 7.022], [1.275, 6.487, 9.768], [3.308, 7.849, 6.732], [1.761, 3.37, 10.995], [1.135, 7.783, 8.792], [9.866, 0.884, 9.712], [7.058, 3.302, 5.622], [7.964, 8.478, 10.17], [3.161, 6.735, 11.662], [5.545, 3.432, 5.005], [0.199, 7.421, 7.518], [0.771, 2.256, 11.618], [9.786, 7.33, 20.313], [7.296, 1.869, 18.368], [4.248, 3.803, 22.474], [0.366, 3.806, 23.948], [5.884, 9.041, 19.906], [3.224, 7.378, 18.478], [5.664, 5.558, 21.991], [3.134, 5.553, 22.186], [2.808, 0.302, 23.997], [9.516, 1.462, 15.367], [6.912, 2.052, 23.574], [0.503, 5.486, 19.788], [8.386, 5.554, 22.186], [6.913, 9.052, 23.575], [10.14, 3.735, 16.785], [9.799, 0.374, 20.417], [4.407, 2.105, 18.515], [8.057, 7.302, 23.998], [5.617, 3.806, 23.946], [5.661, 2.056, 21.989], [3.235, 3.825, 18.536], [1.663, 9.051, 23.576], [4.46, 8.999, 18.489], [9.74, 3.657, 20.186], [1.663, 5.552, 23.577], [4.25, 7.304, 22.476], [1.295, 0.223, 16.278], [0.086, 7.346, 17.1], [1.663, 2.052, 23.574], [0.367, 0.306, 23.948], [4.483, 8.975, 14.127], [9.5, 3.803, 22.474], [9.499, 7.305, 22.475], [0.366, 7.308, 23.95], [0.412, 2.057, 21.991], [9.849, 1.748, 18.224], [9.76, 9.233, 18.498], [8.572, 7.516, 18.616], [5.783, 5.636, 19.898], [3.135, 9.052, 22.186], [1.588, 5.261, 17.996], [8.523, 3.542, 18.278], [8.058, 0.302, 23.997], [1.801, 3.811, 20.069], [8.413, 0.271, 18.913], [4.538, 3.845, 20.344], [2.808, 7.3, 23.999], [3.134, 2.055, 22.185], [6.999, 4.026, 19.623], [8.385, 9.054, 22.186], [3.342, 0.287, 18.487], [2.809, 3.802, 24.0], [4.342, 5.61, 18.451], [9.498, 0.304, 22.473], [4.522, 0.301, 20.272], [5.876, 2.111, 19.865], [7.086, 7.246, 20.042], [4.248, 0.304, 22.473], [5.616, 0.307, 23.947], [0.414, 5.558, 21.992], [8.385, 2.054, 22.184], [5.616, 7.306, 23.95], [0.717, 9.068, 19.861], [0.413, 9.056, 21.99], [3.767, 3.791, 16.498], [1.828, 0.354, 19.997], [6.913, 5.552, 23.576], [5.663, 9.056, 21.991], [4.529, 7.33, 20.38], [7.014, 0.315, 20.344], [8.059, 3.802, 23.999], [0.696, 2.06, 19.856], [0.207, 5.579, 16.399], [7.164, 5.689, 15.981], [7.284, 9.187, 18.377], [3.518, 6.899, 14.568], [5.713, 6.162, 14.965], [1.942, 9.144, 18.181], [1.456, 4.784, 11.745], [4.135, 0.186, 16.56], [4.926, 0.048, 14.91], [2.872, 7.468, 16.545], [4.287, 1.706, 14.125], [1.828, 8.476, 14.472], [5.998, 2.368, 11.696], [9.352, 5.536, 18.454], [0.473, 1.922, 16.389], [7.017, 6.666, 17.531], [9.864, 9.081, 15.333], [1.102, 8.793, 16.087], [1.75, 7.208, 19.887], [7.266, 3.993, 16.712], [8.791, 10.387, 14.203], [3.598, 4.682, 13.767], [1.884, 2.157, 18.037], [1.407, 5.681, 15.087], [6.783, 0.06, 14.859], [3.35, 3.251, 14.816]]}, "structure_after_r2SCAN": {"cell_angstrom": [10.5, 10.5, 29.0], "elements": "O Si Si O O Si Si O O Si O O Si O O O O O Si O O O O O O O O O Si O O Si O O O Si Si O O O Si O O O Si O O Si O O Si Si Si O Si O O O O Si O O Si Si Si O Si Si O O O O O O Hf O Hf Hf O O O O Hf Hf O Hf O O O O O O Hf Hf O O Hf Hf O O Hf O O Hf Hf O O O O Hf Hf O O Hf O O Hf O O O O O Hf O O Hf O Hf O Hf O O O O Hf O O O Hf O O O O Hf Ta Ta O Dy O O O O Ta O O O O O Ta O O Ta O O Dy O O O O Ta", "tags": "01110100000101101000111101010101000000001111011110100011100101011101100111221122212122111222121122112212222111121121112212121211122222121122112111111111111111111111111111", "positions_angstrom": [[0.079, 10.281, 7.352], [7.571, 2.8, 11.232], [7.018, 5.57, 10.474], [1.202, 3.568, 9.484], [1.404, 2.57, 7.149], [6.532, 3.236, 8.74], [5.028, 10.358, 6.717], [2.867, 2.865, 5.038], [10.083, 4.404, 7.372], [9.795, 4.608, 5.761], [2.537, 8.238, 8.121], [7.709, 2.55, 9.629], [1.362, 2.436, 5.527], [8.92, 8.655, 11.454], [4.513, 0.409, 10.663], [9.0, 10.304, 5.193], [7.879, 6.859, 9.981], [5.268, 10.115, 8.296], [1.043, 3.939, 7.948], [8.203, 4.44, 5.41], [8.66, 9.152, 8.861], [5.708, 6.221, 11.173], [0.069, 10.322, 12.062], [0.635, 8.906, 9.869], [4.459, 1.349, 6.413], [8.737, 1.833, 11.894], [0.972, 0.906, 5.137], [4.419, 8.231, 9.949], [0.024, 10.211, 5.715], [9.807, 5.512, 14.715], [4.045, 9.175, 6.184], [4.718, 2.034, 10.725], [6.815, 3.069, 7.193], [0.403, 8.743, 5.194], [2.076, 5.134, 7.554], [9.358, 0.05, 8.405], [3.682, 5.298, 7.776], [0.218, 3.483, 5.0], [10.279, 6.094, 5.311], [7.656, 1.917, 5.074], [4.335, 6.705, 10.482], [0.661, 7.457, 12.054], [7.75, 4.434, 11.414], [3.313, 2.806, 11.058], [0.621, 7.326, 5.934], [3.937, 5.595, 9.353], [1.891, 2.481, 14.562], [5.168, 9.661, 9.848], [6.639, 9.33, 10.446], [2.228, 7.192, 5.723], [0.042, 8.791, 11.392], [4.264, 2.882, 5.884], [7.805, 0.562, 5.938], [8.265, 0.832, 7.484], [10.134, 1.219, 11.252], [5.149, 2.54, 9.229], [6.571, 4.817, 9.103], [6.435, 10.212, 5.934], [4.238, 3.925, 7.142], [1.614, 6.33, 11.364], [4.31, 6.599, 7.022], [1.291, 6.474, 9.764], [3.308, 7.849, 6.732], [1.781, 3.36, 10.978], [1.141, 7.769, 8.795], [9.889, 0.882, 9.691], [7.058, 3.302, 5.622], [7.964, 8.468, 10.154], [3.175, 6.728, 11.619], [5.545, 3.432, 5.005], [0.199, 7.421, 7.518], [0.827, 2.214, 11.584], [10.355, 7.219, 19.86], [7.864, 1.75, 17.938], [4.833, 3.647, 22.05], [0.952, 3.65, 23.525], [6.469, 8.866, 19.463], [3.812, 7.222, 18.047], [6.249, 5.402, 21.568], [3.719, 5.397, 21.762], [3.393, 0.146, 23.573], [9.882, 1.216, 15.256], [7.497, 1.896, 23.151], [1.063, 5.346, 19.378], [8.97, 5.397, 21.763], [7.498, 8.895, 23.151], [10.702, 3.561, 16.426], [10.382, 0.178, 19.994], [4.976, 1.926, 18.067], [8.642, 7.145, 23.575], [6.202, 3.65, 23.523], [6.246, 1.9, 21.565], [3.797, 3.648, 18.095], [2.248, 8.894, 23.152], [5.052, 8.846, 18.049], [10.318, 3.53, 19.782], [2.248, 5.396, 23.153], [4.835, 7.147, 22.052], [1.764, 0.009, 15.788], [0.66, 7.08, 16.603], [2.248, 1.896, 23.151], [0.952, 0.15, 23.524], [4.835, 8.941, 13.552], [10.085, 3.647, 22.051], [10.084, 7.148, 22.051], [0.951, 7.151, 23.527], [0.997, 1.901, 21.567], [10.419, 1.633, 17.888], [10.383, 9.121, 17.989], [9.213, 7.411, 18.033], [6.304, 5.424, 19.507], [3.72, 8.896, 21.763], [2.154, 5.074, 17.583], [9.081, 3.438, 17.924], [8.643, 0.146, 23.574], [2.376, 3.64, 19.631], [8.988, 0.151, 18.501], [5.082, 3.653, 19.91], [3.393, 7.144, 23.575], [3.719, 1.898, 21.762], [7.566, 3.845, 19.284], [8.97, 8.897, 21.763], [3.902, 0.12, 18.089], [3.394, 3.646, 23.576], [4.911, 5.431, 18.013], [10.084, 0.148, 22.05], [5.106, 0.128, 19.842], [6.444, 1.94, 19.441], [7.601, 6.962, 19.272], [4.833, 0.148, 22.05], [6.201, 0.151, 23.524], [0.999, 5.401, 21.568], [8.97, 1.898, 21.761], [6.201, 7.15, 23.526], [1.272, 8.91, 19.437], [0.998, 8.9, 21.567], [4.231, 3.621, 16.04], [2.409, 0.188, 19.578], [7.498, 5.396, 23.152], [6.248, 8.9, 21.568], [5.114, 7.171, 19.953], [7.588, 0.177, 19.921], [8.644, 3.646, 23.575], [1.276, 1.905, 19.463], [0.886, 5.286, 15.955], [7.978, 5.616, 15.283], [7.878, 9.077, 17.98], [4.194, 6.795, 14.142], [6.475, 6.049, 14.314], [2.506, 8.964, 17.734], [1.478, 4.765, 11.737], [4.499, -0.004, 16.105], [5.168, 0.02, 14.415], [3.492, 7.263, 16.118], [4.483, 1.695, 13.723], [2.274, 8.121, 14.086], [6.053, 2.372, 11.634], [9.935, 5.401, 18.038], [0.997, 1.712, 16.031], [8.1, 7.008, 16.416], [10.338, 8.861, 14.955], [1.588, 8.582, 15.681], [2.322, 7.047, 19.437], [7.853, 4.173, 16.442], [9.073, 10.222, 14.091], [4.207, 4.641, 13.255], [2.433, 1.947, 17.592], [2.275, 5.124, 14.781], [7.007, 0.103, 14.439], [3.639, 3.344, 14.353]]}, "notes_on_the_results": {"known_limit": "Where our DFT code holds a lanthanide's 4f shell in the core, it uses pslibrary's PAW files with an added f projector. That projector was set by agreement with VASP, so a repeat in VASP isn't wholly independent. "}, "run_times": ["melt and quench of 2 cells with the learned potential PET-MAD, 64 runs (170 atoms): 2,599 to 6,915 s each on 4 vCPUs (AMD EPYC, Intel Xeon).", "r²SCAN relaxation in our DFT code, 128 runs (170 atoms): 125 to 1,267 s each on 16 vCPUs (AMD EPYC, Intel Xeon).", "HSE06 single point in our DFT code, 4 runs (170 atoms): 543 to 1,200 s each on 16 vCPUs (AMD EPYC, Intel Xeon)."]}